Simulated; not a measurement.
{"formula": "SrIn2O4", "space_group": "Pnma", "property": "point defect", "of": {"defect": "Sr vacancy"}, "method": {"name": "r²SCAN supercell at one k-point, searched from several starting structures in PBEsol, corrected for its size, and set against HSE06's band edges, with the energies of the states that are stable or nearly so from a larger supercell of 168 atoms", "program": "VASP 6.6.1, with our DFT code for the band edges and the permittivity, and pydefect 0.10.1 for the correction", "known_error": "This sort of defect wasn't checked systematically, but donors' levels deeper than 0.1 eV were 0.4 eV from measured ones on average, and anion vacancies' 0.6 eV, and localised holes were up to 0.8 eV too deep; formation energies were 0.5 eV off for Schottky and Frenkel pairs, nearly all in halides, and a like calculation of neutral oxygen vacancies was 0.8 eV off; those tests had no larger supercell."}, "notes": ["Charges from +4 to −2 were calculated, in a supercell of 84 atoms whose images lie 9.8 Å apart. There, at one mean-value k-point, away from Γ, VASP relaxed 52 defect structures with PBEsol, and then, with r²SCAN, the best at each charge that the defect held. A relaxation stops, often at its first step in the second functional, once it is predicted to gain under 4 meV more in the first or 8 meV in the second, and that gain is counted. One that runs out of steps may have up to 50 meV left. The size correction (after Kumagai and Oba) uses a static permittivity of 12.5 to 14.5 by axis.", "At a charge of 0 or above, the vacancy's holes can bond the anions around it in many ways. So further starting structures brought those anions together, or moved one towards the empty site. The most promising new structures, if any, were also relaxed in r²SCAN, and count where it finds them clearly lower. A still lower one isn't ruled out.", "The remaining notes are on the crystal's structure and ground state.", "The gap in r²SCAN is typically 20 to 30% too narrow, by our tests."], "caution": "Some of these results are doubtful; see the notes after them.", "structure": {"cell": {"a": 9.85, "b": 3.276, "c": 11.531}, "sites": [["Sr", "4c", 0.2442, 0.25, 0.1526], ["In", "4c", 0.0695, 0.25, 0.3887], ["In", "4c", 0.0812, 0.25, 0.8939], ["O", "4c", 0.0805, 0.25, 0.5745], ["O", "4c", 0.2933, 0.25, 0.8334], ["O", "4c", 0.3792, 0.25, 0.5211], ["O", "4c", 0.4773, 0.25, 0.2828]], "relaxed_in": "r²SCAN", "starting_structure": "a measured one from the Crystallography Open Database"}, "values": {"host_band_gap_eV": 3.46, "stable_charges": null, "transition_levels": [{"charges": "+3/+2", "above_valence_band_eV": null, "below_conduction_band_eV": null}, {"charges": "+2/0", "above_valence_band_eV": null, "below_conduction_band_eV": null}, {"charges": "0/-1", "above_valence_band_eV": 1.05, "below_conduction_band_eV": 2.41}, {"charges": "-1/-2", "above_valence_band_eV": 1.18, "below_conduction_band_eV": 2.28, "kind": "hole localised at the defect"}], "formation_energy_with_fermi_level_at_valence_band_top_eV": {"+3": 1.2, "+2": 1.82, "0": 3.2, "-1": 4.25, "-2": 5.43}, "formation_energy_with_fermi_level_in_mid_gap_eV": 1.97, "growth_for_these_energies": {"favours_the_defect": "most", "chemical_potentials_from_elements_at_0_K_eV": {"Sr": -5.34}, "in_equilibrium_with": ["O₂ gas at 1000 K and 1 bar", "solid In₂O₃ from the Materials Project"]}, "opposite_growth": {"chemical_potentials_from_elements_at_0_K_eV": {"Sr": -2.7}, "in_equilibrium_with": ["elemental In", "solid SrO from the Materials Project"], "adds_to_formation_energy_eV": 2.64}, "unpaired_electrons": {"+3": 1, "+2": 0, "0": 0, "-1": 1, "-2": 0}, "capture_of_a_carrier": {"charge_before": -1, "captures": "electron", "zero_phonon_line_eV": 2.28, "relaxation_energy_eV": 0.94, "mean_phonon_energy_meV": 48, "huang_rhys_factor": 19.8, "classical_barrier_to_nonradiative_capture_eV": 0.47, "emission_peak_if_radiative_eV": 1.34, "emission_width_at_300_K_eV": 0.59}}, "ground_state": {"method": "r²SCAN", "program": "our DFT code", "energy_above_hull_meV_per_atom": 0, "magnetic_order": "none"}, "notes_on_the_results": {"notes": ["Aligned by the mean electrostatic potential, HSE06's valence-band top lies 0.72 eV below r²SCAN's, and its conduction-band bottom 0.15 eV above r²SCAN's, whose gap is 2.60 eV with the supercell's settings. Unless it is said below, a deep level stays put while those edges move, so its depth changes by that edge's shift.", "With r²SCAN, VASP also relaxed the states that are stable or nearly so in a larger supercell, of 168 atoms whose images lie 13.9 Å apart, and corrected them likewise. That changed their energies by −0.22 eV at +3, −0.23 eV at +2, −0.06 eV at 0, −0.08 eV at −1 with the hole trapped and −0.11 eV at −2. The results include those changes, while the structures, the relaxation that follows a capture and any other state's energy are the first cell's. Counting from the valence-band top, the first cell alone gave (+3/0) at 0.61 eV; (0/−1) at 1.07 eV; (−1/−2) at 1.21 eV. Not all of that is settled. A still larger cell might move the formation energy by up to as much again, either way.", "At the level (−1/−2) the hole is localised on a single O (one with 3 In and 1 Sr neighbours). Its energy is taken from the orbital that it empties, in the distorted cell with that orbital filled, since r²SCAN would spread it out, and moves with the valence-band top from r²SCAN to HSE06.", "At a charge of −2, its 8 nearest O (at first 2.54 to 2.74 Å away) move about 0.1 Å outwards. At a charge of 0, one O atom nearby moves 1.1 Å, and then has 1 O at 1.54 Å. At a charge of +2, one O atom nearby moves 1.1 Å, and then has 1 O at 1.54 Å, while one other O atom moves 1.1 Å, and 4 atoms have between them formed 2 O–O bonds of 1.54 Å. At a charge of +3, with one unpaired electron and 90% of the atoms' spin on four O, one O atom nearby moves 1.3 Å, and then has 1 O at 1.42 Å, while one other O atom moves 1.3 Å, and 4 atoms have between them formed 2 O–O bonds of 1.42 Å. At a charge of −1 the defect has the localised hole. 63% of its orbital is on one O, with 19% on another O nearby. The first O's 3 bonds to In, of 2.15 to 2.19 Å, lengthen by between 0.06 and 0.10 Å, and its bond to Sr, of 2.45 Å, lengthens by 0.09 Å.", "At a charge of −1 the defect can capture an electron from the conduction-band bottom, which frees 2.28 eV. The atoms then move, by 2.6 amu^½ Å in mass-weighted distance, and give 0.94 eV to phonons, so the emission peaks at 1.34 eV. Of that relaxation, 0.32 eV is the correction for the cell's size, mostly for the ions' polarisation beyond it. The motion and its forces are only those within the cell. By the forces that set off that motion, the phonons' mean energy is 48 meV, and so the Huang–Rhys factor is 20. That makes the band 0.50 eV wide at half its height in the cold, and 0.59 eV at 300 K. The two states' parabolas cross 0.47 eV up, which is the classical barrier to capture without light. Any error in HSE06's gap passes into these energies. Stiff modes rule the phonons' mean energy, so the Huang–Rhys factor is a lower bound. In our tests in GaN, this method's emission peaks were 0.15 to 0.9 eV too low.", "This method gives each carrier all of its band edge's move from r²SCAN to HSE06, or none of it, though a carrier may really take a part. Carriers that several atoms near the defect share, or that spread widely only in the larger supercell, are given none, which may leave the calculated state too low at a charge of +3. That leaves the list of stable charges and the level (+3/+2) unsettled.", "These further numbers aren't settled. A state at a charge of +1 isn't counted, since this method can't put a further, loosely held hole on the same footing as the trapped first one. If it is counted, then by r²SCAN's own states, at +4, +3, +2, +1, 0, −1 and −2, without the trapped one, (+3/+1) lies 0.60 eV above the valence-band top, and (+1/0) lies 0.81 eV above the valence-band top. With the Fermi level at (+2/0), the uncounted state at a charge of +1 lies 0.11 eV below the two that cross there. At (+3/+2) an uncounted state lies about as low as the counted ones. That leaves the list of stable charges and the levels (+3/+2) and (+2/0) unsettled.", "The charge +1 came out stable among r²SCAN's own states, so the level that skips it may be false. By this method a hole also traps itself in the perfect crystal, by 0.47 eV, so no more than the rest of its depth binds it to the defect.", "These numbers aren't settled, and are only for information. The charges that came out stable are +3, +2, 0, −1 and −2. Counted from the valence-band top, the runs put the level (+3/+2) at 0.62 eV and the level (+2/0) at 0.69 eV.", "With the Fermi level at the valence-band top, the formation energy is 3.05 eV at a charge of +4. By these runs that charge is never stable, and in a larger cell the defect may not keep it.", "O₂ is taken as no richer than at 1000 K and 1 bar, and all else is at 0 K. With the Fermi level less than 0.75 eV below the conduction-band bottom its energy is below zero, so it would form until it had pushed the Fermi level back.", "By this method, the last hole at a charge of +3 is bound hardly more deeply, if at all, than one that traps itself in the perfect crystal, which gains 0.47 eV with its self-interaction avoided. So it may belong or pass to the host, and that charge may not be stable. The charge −1 is stable by only 0.07 eV, which is within this method's error, so it may not be stable at all. Only the nearest neighbours are listed, so longer bonds may be left out. HSE06 often makes so wide a gap too narrow, by a few tenths of an eV or, in the widest, by over 2 eV, so levels may lie further from one edge or both than is given, and one just inside the true gap may be missed. The edges' error also passes into the formation energies of charged states, and of those with a shallow or localised carrier."]}, "run_times": {"this_property": ["Our DFT code, r²SCAN single point (28 atoms, 24 k-points): 14 s on 4 vCPUs (Intel Xeon 6975P-C).", "Our DFT code, HSE06 single point with band energies (28 atoms, 24 k-points, bands at 7 k-points): 2.5 min on 16 vCPUs (AMD EPYC).", "Our DFT code, r²SCAN single point with band energies (28 atoms, 81 k-points, bands at 4 k-points): 41 s on 4 vCPUs (Intel Xeon Platinum 8259CL).", "Our DFT code, r²SCAN DFPT Γ-point phonons, permittivity and Born charges with their ground state (28 atoms, 48 k-points, further k-points of its own for the field's response): 22 min on 4 vCPUs (Intel Xeon Platinum 8259CL).", "pydefect, finite-size charge corrections, 57 runs: 2 to 6 s each on 4 vCPUs, summing to 2.8 min.", "Its runs, timed or not, include those on the perfect crystal, and any on an element, but not those behind its hull of competing phases."]}}